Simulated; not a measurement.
{"formula": "LiNbO2", "space_group": "P6_3/mmc", "property": "point defect", "of": {"defect": "Li vacancy"}, "method": {"name": "HSE06 supercell at one k-point, with the atoms held where r²SCAN left them after a search in PBEsol, and corrected for its size", "program": "VASP 6.6.1, with our DFT code for the band gap and the permittivities, and pydefect 0.10.1 for the correction", "known_error": "This sort of defect wasn't checked systematically, but donors' levels deeper than 0.1 eV were 0.3 eV from measured ones on average, and anion vacancies' 0.5 eV."}, "notes": ["Charges from +3 to −1 were calculated, in a supercell of 96 atoms whose images lie 10.1 Å apart. There, at one mean-value k-point, away from Γ, VASP relaxed eleven defect structures with PBEsol, and then, with r²SCAN, the best at each charge that the defect held. A relaxation stops, often at its first step in the second functional, once it is predicted to gain under 4 meV more in the first or 8 meV in the second, and that gain is counted. One that runs out of steps may have up to 50 meV left. The size correction (after Kumagai and Oba) uses a static permittivity of 8.8 to 17.8 by axis.", "A shallow level's depth isn't the hybrid's own, since the model takes its mass and permittivity from the study in r²SCAN. In such a compound of Nb, HSE06's gap may be too wide as well as too narrow, and the levels' depths err with it.", "The remaining notes are on the crystal's structure and ground state.", "The gap in r²SCAN is typically 20 to 30% too narrow, by our tests."], "caution": "Some of these results are doubtful; see the notes after them.", "values": {"host_band_gap_eV": 2.4, "stable_charges": [0, -1], "transition_levels": [{"charges": "0/-1", "above_valence_band_eV": 0.04, "below_conduction_band_eV": 2.36, "kind": "shallow acceptor"}]}, "structure": {"cell": {"a": 2.903, "c": 10.436}, "sites": [["Li", "2a", 0, 0, 0], ["Nb", "2c", "1/3", "2/3", 0.25], ["O", "4f", "1/3", "2/3", 0.6232]], "relaxed_in": "r²SCAN", "starting_structure": "a measured one from the Crystallography Open Database"}, "ground_state": {"method": "r²SCAN", "program": "our DFT code", "energy_above_hull_meV_per_atom": 0, "magnetic_order": "none"}, "notes_on_the_results": {"notes": ["VASP then ran HSE06 on two of the defect's structures and on the perfect cell, with the atoms held. Those are the states that were stable in r²SCAN or might become so, and the hybrid hasn't tested any other charge. The valence-band top is the perfect cell's highest level, moved by r²SCAN's step from its k-point to the true top, and the gap of 2.4 eV is HSE06's by our DFT code.", "As the Fermi level rises through the gap, the defect's charge goes from 0 to −1. (0/−1) is shallow: no deeper state of its hole was found, and a hydrogen-like model with a calculated band mass of 0.65 free-electron masses binds it by roughly 0.045 eV. No positive state was found to be stable in the gap.", "Counting from the valence-band top, the study from r²SCAN's energies, in the same gap, has (0/−1) shallow, about 0.045 eV from the valence-band top by a hydrogen-like model.", "At a charge of −1, its 6 nearest O (at first 2.11 Å away) move about 0.05 Å outwards.", "In HSE06 some of the charge is in a band at a charge of 0, so that state is left out.", "These further numbers aren't settled. A state at a charge of 0 isn't counted, since some of the charge is in a band. If it is counted, then by HSE06's own states, at 0 and −1, (0/−1) lies 0.04 eV inside the valence band. The energy of so spread a hole depends on the cell. At its one k-point, the perfect crystal's highest filled level lies 0.47 eV below the valence-band top, and the hole gains up to 0.14 eV by exchange with itself."]}, "run_times": {"this_property": ["Our DFT code, r²SCAN single point (8 atoms, 192 k-points): 3 s on 4 vCPUs (Intel Xeon).", "Our DFT code, HSE06 single point with band energies (8 atoms, 192 k-points, bands at 2 k-points): 14 s on 16 vCPUs (AMD EPYC).", "Our DFT code, r²SCAN single point with band energies (8 atoms, 300 k-points, bands at 4 k-points): 3 s on 4 vCPUs (Intel Xeon).", "Our DFT code, r²SCAN DFPT Γ-point phonons, permittivity and Born charges with their ground state (8 atoms, 243 k-points, 400-point k-mesh for the field's response in a reduced basis): 27 s on 16 vCPUs (AMD EPYC).", "pydefect, finite-size charge corrections, 20 runs: 2 to 4 s each on 4 vCPUs (Intel Xeon), summing to 44 s.", "Its runs, timed or not, include those on the perfect crystal, and the semilocal search for the defect's structures."]}}